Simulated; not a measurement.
{"formula": "C7H6N2O3S2", "space_group": "C2/c", "property": "orbital make-up of the electronic states", "method": {"name": "r²SCAN+rVV10, with Löwdin's projections of the states", "program": "our DFT code", "known_error": "In our tests on 61 crystals, our DFT code and VASP agreed within 0.05 eV on a centre and 1 point on a share nine times in ten, but another choice of orbitals often changes a share by 10 to 60% of itself, and typically moves a centre by 0.1 eV, or by 0.3 for an early metal's d and 0.7 for a metal's p."}, "notes": ["Our DFT code projects the states on free atoms' orbitals, made orthogonal by Löwdin's method, and our own script averages over energy, so counts and shares are approximate.", "A shell's centre is the mean energy of the middle 80% of its filled states, over all its element's atoms, and its marks are the means around their 10% and 90% points. Its count includes its share of the bonds, so a formally empty shell has one too.", "Energies are from the valence-band top, and states are counted down to −12 eV. A shell may have gaps between its marks, so its centre is a mean and needn't be a level. Weight in a distant band can pull a mark far out, and the centre too.", "The shares of the highest filled and the lowest empty state are means over any states that are degenerate with them. Those within 0.3 eV can differ, since a flatter band nearby can outweigh that state.", "The rest of the states lies in shells that aren't named, such as most elements' outer s, or in no orbital, as between the atoms.", "The remaining notes are on the crystal's structure and ground state.", "In a crystal of molecules, the gap in r²SCAN+rVV10 was typically 35 to 45% narrower than by G₀W₀ in our tests."], "caution": "Some of these results are doubtful; see the notes after them.", "values": {"filled_shells": {"C 2p": {"electrons_per_atom": 2.7, "centre_eV": -5.22, "lower_mark_eV": -10.0, "upper_mark_eV": -1.0}, "H 1s": {"electrons_per_atom": 0.6, "centre_eV": -7.07, "lower_mark_eV": -10.7, "upper_mark_eV": -3.7}, "O 2p": {"electrons_per_atom": 4.9, "centre_eV": -3.17, "lower_mark_eV": -6.9, "upper_mark_eV": -1.0}, "N 2p": {"electrons_per_atom": 3.9, "centre_eV": -6.42, "lower_mark_eV": -10.9, "upper_mark_eV": -1.3}, "S 3p": {"electrons_per_atom": 2.6, "centre_eV": -4.59, "lower_mark_eV": -8.9, "upper_mark_eV": -1.1}}, "shares_within_0.3_eV_of_the_valence_band_top_percent": {"C 2p": 51, "N 2p": 22, "S 3p": 20, "O 2p": 6, "the rest": 1}, "shares_within_0.3_eV_of_the_conduction_band_bottom_percent": {"C 2p": 72, "N 2p": 12, "S 3p": 7, "O 2p": 2, "the rest": 6}, "shares_of_the_highest_filled_state_percent": {"C 2p": 51, "S 3p": 33, "N 2p": 11, "O 2p": 4, "the rest": 1}, "shares_of_the_lowest_empty_state_percent": {"C 2p": 70, "N 2p": 14, "S 3p": 8, "O 2p": 1, "the rest": 6}}, "structure": {"cell": {"a": 18.715, "b": 8.115, "c": 12.526, "beta": 121.06}, "sites": [["C", "8f", 0.0016, 0.0222, 0.3769], ["C", "8f", 0.0103, 0.3195, 0.1228], ["C", "8f", 0.0471, 0.1648, 0.1516], ["C", "8f", 0.0763, 0.326, 0.4372], ["C", "8f", 0.0881, 0.0297, 0.4413], ["C", "8f", 0.1252, 0.1838, 0.4716], ["C", "8f", 0.1287, 0.0924, 0.7321], ["H", "8f", 0.0185, 0.2321, 0.6571], ["H", "8f", 0.0476, 0.4304, 0.149], ["H", "8f", 0.125, 0.0817, 0.9636], ["H", "8f", 0.1703, 0.3224, 0.803], ["H", "8f", 0.1925, 0.1927, 0.5182], ["H", "8f", 0.2465, 0.1706, 0.8372], ["O", "8f", 0.0641, 0.362, 0.8856], ["O", "8f", 0.1637, 0.4481, 0.0991], ["O", "8f", 0.1913, 0.502, 0.9319], ["N", "8f", 0.0464, 0.1185, 0.6691], ["N", "8f", 0.1852, 0.2077, 0.7875], ["S", "8f", 0.1278, 0.4818, 0.9656], ["S", "8f", 0.1532, 0.1148, 0.2326]], "relaxed_in": "r²SCAN+rVV10", "starting_structure": "a measured one from the Crystallography Open Database"}, "ground_state": {"method": "r²SCAN+rVV10", "program": "our DFT code", "energy_above_hull_meV_per_atom": 180, "magnetic_order": "none"}, "notes_on_the_results": {"notes": ["What a shell has below the lowest energy that is counted, as in the 2s bands of N, O and F, is left out, so its count can be short. That limit may run through a band here, so the marks and centres of C 2p, H 1s and N 2p may depend on it.", "The remaining notes are on the crystal's structure and ground state.", "Its volume ends 5% smaller than in the measured structure from which it began. The calculation leaves out thermal and zero-point expansion."]}, "run_times": {"this_property": ["Our DFT code, r²SCAN+rVV10 single point with density of states (80 atoms, 4×4×4 k-mesh, 8×8×8 k-mesh for the density of states): 8.9 min on 16 vCPUs (Intel Xeon)."]}}